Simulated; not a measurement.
{"material": "amorphous Si₇₆N₂₄ at 2.463 g/cm³", "family": "covalent amorphous films", "design": {"base": "Si", "second": "N", "second_percent": 24, "third": null, "third_percent": 0, "fourth": null, "fourth_percent": 0, "packing": 97}, "nominal_atomic_percent": {"N": 24.0, "Si": 76.0}, "method": "One cell of this glass, which learned potentials quenched from the melt and DFT then relaxed. One cell's values scatter about the glass's. Springs hindered gas molecules from forming while it was hot, and where there is Si they also hinder any O from bonding to C or H. The density is an input. So fast a quench leaves far more dangling bonds than a real film has, and the composition may really crystallise or unmix. VASP then calculated the cells in r²SCAN+rVV10 at one k-point, without spin. A cell counts as relaxed if no force is over 0.15 eV/Å. A learned potential proposes how the ions follow a strain or a field, and directions in which it slides are pinned. That can leave one cell's modulus a fifth too high. The moduli are Voigt's averages, an upper bound. Neighbours are counted within 0.4 Å of the sum of their covalent radii but not across four-membered rings, and their means are over the atoms other than hydrogen. The mean bond length averages each kind of bond's median, and leaves out bonds to hydrogen. The formation energy is from the elements' crystals and molecules, whose runs had their own cutoff and k-meshes, with no correction. The electrons' responses are plain r²SCAN's. The spectrum is of independent electrons on a finer mesh, with the empty bands raised by HSE06's shift. The index is at 633 nm, from ε∞ in a finite field, with that spectrum's dispersion. A defect's absorption can pull a cell's index below √ε∞.", "check_against_measurements": {"summary": "Against measurements on deposited films, at their measured densities, this method's mean error, and its root-mean-square error in a change, were: Young's modulus 15% high and 31% (9 cases, and 4 with no value); index 31% high and 76% (10 cases, and 7 with no value); dielectric constant κ 4% low and 23% (13 cases, and 1 with no value). Over amorphous materials of all sorts, they were 1% high and 2% for 50 bond lengths, and 1% high and 13% for 53 coordination numbers. The index did no better than predicting no change. No formation energy or thermal conductivity was compared.", "properties": {"Young's modulus": {"bar": "missed, with an error in a change of 31%, against a bar of 22% and 143% for predicting no change", "least_change_taken_as_resolved": "37%"}, "dielectric constant κ": {"bar": "missed, with an error in a change of 23%, against a bar of 15% and 40% for predicting no change", "least_change_taken_as_resolved": "27%"}, "mean bond length": {"bar": "missed, with an error in a change of 2.7% among films, against a bar of 2% and 22% for predicting no change", "least_change_taken_as_resolved": "4%"}, "mean coordination number": {"bar": "missed, with an error in a change of 13% (15% among films), against a bar of 10% and 69% for predicting no change", "least_change_taken_as_resolved": "17%"}}, "failed": {"refractive index": "an error in a change of 76%, against a bar of 3.5% and 18% for predicting no change"}}, "atoms_in_the_cell": {"N": 24, "Si": 76}, "density_g_per_cm3": 2.463, "youngs_modulus_gpa": 148.844, "mean_coordination": 3.74, "mean_bond_length_angstrom": 2.126, "formation_energy_ev_per_atom": -0.235, "pressure_gpa": -0.573, "static_dielectric_constant": 14.257, "refractive_index": 3.679, "bulk_modulus_gpa": 102.285, "shear_modulus_gpa": 59.184, "electronic_dielectric_constant": 10.983, "hse06_gap_between_levels_at_gamma_ev": 1.002, "failures": [], "structure_from_the_learned_potential": {"cubic_cell_side_angstrom": 11.854, "positions_angstrom": {"N": [[2.729, 1.038, 1.881], [4.457, 2.935, 1.048], [11.341, 4.496, 2.815], [3.437, 9.181, 5.251], [4.137, 2.621, 3.714], [3.356, 11.614, 9.072], [7.479, 0.849, 4.174], [5.358, 0.5, 2.238], [9.478, 2.818, 3.921], [1.553, 3.381, 1.2], [0.914, 11.846, 10.596], [3.726, 10.289, 2.66], [0.029, 7.279, 5.556], [1.253, 2.351, 3.844], [6.976, 2.78, 2.397], [7.536, 10.551, 2.388], [2.881, 0.158, 4.696], [9.386, 5.347, 4.97], [9.326, 0.939, 2.082], [3.505, 11.149, 11.826], [6.211, 5.102, 1.021], [5.551, 10.907, 4.692], [2.844, 1.972, 10.856], [8.632, 5.007, 2.335]], "Si": [[10.771, 11.292, 7.55], [6.159, 9.548, 10.788], [5.707, 3.345, 6.355], [3.346, 5.31, 9.196], [7.113, 1.523, 5.801], [2.47, 10.508, 8.015], [9.853, 1.233, 8.785], [11.285, 7.892, 0.975], [6.458, 11.543, 3.354], [3.372, 5.788, 11.469], [3.892, 9.539, 11.141], [5.707, 5.476, 9.098], [8.305, 1.88, 3.107], [9.751, 4.451, 3.525], [9.782, 9.266, 7.335], [1.504, 1.96, 7.569], [9.224, 11.077, 2.186], [2.673, 0.255, 10.608], [10.414, 2.118, 5.246], [1.811, 0.08, 6.117], [8.493, 0.771, 10.581], [2.745, 1.536, 3.586], [10.926, 10.197, 3.712], [8.618, 6.98, 10.422], [6.824, 5.243, 7.06], [6.522, 7.559, 9.597], [0.696, 2.968, 5.44], [10.644, 5.591, 8.18], [7.599, 10.141, 7.487], [6.546, 7.008, 5.614], [4.132, 4.035, 4.788], [5.041, 4.228, 0.081], [2.082, 8.82, 9.688], [2.727, 8.909, 2.249], [3.796, 8.875, 6.949], [0.207, 7.717, 10.602], [10.756, 1.551, 1.235], [0.24, 6.008, 2.244], [11.765, 11.497, 0.189], [8.416, 3.095, 11.224], [0.518, 9.764, 1.831], [6.326, 3.514, 10.135], [11.41, 11.827, 5.365], [10.522, 8.361, 5.278], [1.949, 4.842, 5.568], [4.877, 6.237, 4.086], [7.542, 4.079, 1.402], [9.001, 2.427, 6.983], [2.989, 2.898, 9.265], [8.721, 6.972, 4.669], [0.369, 3.001, 2.44], [10.297, 7.779, 9.056], [4.942, 0.163, 8.378], [5.845, 6.56, 1.944], [9.08, 4.765, 6.62], [3.883, 10.611, 4.366], [9.516, 10.762, 11.59], [5.294, 2.25, 2.39], [4.056, 7.705, 0.742], [1.131, 6.628, 4.331], [8.982, 7.892, 0.69], [3.102, 7.799, 4.227], [9.688, 4.884, 10.328], [6.078, 8.418, 7.416], [0.099, 5.349, 10.465], [6.903, 11.281, 9.434], [6.049, 11.412, 6.317], [5.121, 2.444, 8.447], [7.62, 9.749, 0.798], [8.149, 6.701, 2.436], [1.424, 4.974, 0.52], [2.514, 7.198, 8.068], [0.218, 0.639, 9.07], [3.879, 11.627, 1.607], [2.858, 2.364, 0.731], [0.674, 6.337, 6.93]]}}, "structure_relaxed_by_dft": {"cubic_cell_side_angstrom": 11.854, "positions_angstrom": {"N": [[2.719, 1.044, 1.855], [4.474, 2.939, 1.014], [11.341, 4.496, 2.818], [3.445, 9.179, 5.245], [4.112, 2.643, 3.685], [3.352, 11.655, 9.043], [7.472, 0.845, 4.161], [5.336, 0.51, 2.24], [9.474, 2.803, 3.931], [1.57, 3.4, 1.224], [0.918, 0.0, 10.573], [3.709, 10.28, 2.636], [0.004, 7.282, 5.66], [1.22, 2.334, 3.836], [6.979, 2.776, 2.38], [7.527, 10.567, 2.351], [2.898, 0.162, 4.669], [9.356, 5.338, 4.992], [9.324, 0.933, 2.075], [3.511, 11.15, 11.808], [6.275, 5.08, 0.964], [5.548, 10.908, 4.669], [2.837, 1.985, 10.835], [8.636, 4.999, 2.368]], "Si": [[10.788, 11.272, 7.552], [6.173, 9.533, 10.751], [5.674, 3.352, 6.336], [3.354, 5.295, 9.183], [7.081, 1.539, 5.772], [2.488, 10.513, 7.997], [9.813, 1.188, 8.746], [11.23, 7.855, 0.933], [6.452, 11.546, 3.327], [3.45, 5.755, 11.446], [3.923, 9.538, 11.143], [5.715, 5.39, 9.097], [8.306, 1.869, 3.096], [9.75, 4.442, 3.553], [9.723, 9.29, 7.332], [1.546, 1.953, 7.536], [9.229, 11.078, 2.19], [2.674, 0.26, 10.592], [10.397, 2.088, 5.261], [1.855, 0.077, 6.106], [8.48, 0.743, 10.573], [2.728, 1.54, 3.559], [10.929, 10.157, 3.712], [8.596, 6.9, 10.424], [6.784, 5.252, 7.025], [6.483, 7.498, 9.601], [0.664, 2.936, 5.45], [10.572, 5.588, 8.172], [7.554, 10.144, 7.451], [6.516, 7.037, 5.578], [4.091, 4.044, 4.78], [5.144, 4.171, 0.001], [2.14, 8.85, 9.672], [2.723, 8.875, 2.227], [3.795, 8.864, 6.954], [0.148, 7.968, 10.516], [10.641, 1.674, 1.106], [0.256, 6.033, 2.353], [11.743, 11.544, 0.16], [8.818, 2.95, 11.454], [0.521, 9.742, 1.781], [6.531, 3.468, 10.113], [11.438, 11.803, 5.364], [10.498, 8.347, 5.317], [1.901, 4.822, 5.536], [4.852, 6.238, 4.064], [7.605, 4.055, 1.383], [8.957, 2.418, 6.972], [3.009, 2.884, 9.239], [8.707, 6.971, 4.677], [0.333, 2.97, 2.413], [10.216, 7.779, 9.019], [4.946, 0.206, 8.368], [5.858, 6.515, 1.915], [9.045, 4.755, 6.636], [3.884, 10.601, 4.341], [9.528, 10.72, 11.567], [5.291, 2.264, 2.376], [4.075, 7.694, 0.723], [1.1, 6.68, 4.419], [8.932, 7.853, 0.685], [3.089, 7.796, 4.227], [9.745, 4.829, 10.311], [6.073, 8.39, 7.433], [11.761, 5.748, 11.108], [6.884, 11.275, 9.413], [6.04, 11.427, 6.289], [5.169, 2.484, 8.476], [7.625, 9.729, 0.781], [8.152, 6.684, 2.445], [1.578, 5.05, 0.714], [2.511, 7.185, 8.082], [0.215, 0.668, 9.053], [3.87, 11.631, 1.593], [2.867, 2.38, 0.716], [0.665, 6.296, 7.0]]}}, "run_times": ["melt and quenches on learned NEPs in LAMMPS, and an anneal on PET-MAD-S 1.6, 6 runs (100 atoms): 4,348 to 5,215 s each on 4 vCPUs (AMD EPYC).", "r²SCAN+rVV10 relaxation in VASP, 6 runs (100 atoms): 328 to 1,370 s each on 16 vCPUs (AMD EPYC).", "r²SCAN response to a field in VASP, 2 runs (100 atoms): 1,369 to 2,099 s each on 16 vCPUs (AMD EPYC).", "r²SCAN+rVV10 force constants in VASP, 2 runs (100 atoms): 453 to 658 s each on 16 vCPUs (AMD EPYC, Intel Xeon).", "r²SCAN+rVV10 elastic constants in VASP, 6 runs (100 atoms): 858 to 1,195 s each on 16 vCPUs (AMD EPYC, Intel Xeon).", "HSE06 levels in VASP, 4 runs (100 atoms): 114 to 161 s each on 16 vCPUs (AMD EPYC, Intel Xeon).", "r²SCAN optical spectrum in VASP, 4 runs (100 atoms): 424 to 1,062 s each on 16 vCPUs (AMD EPYC).", "r²SCAN response to a field in VASP, with no result, 2 runs: 55 to 114 s each on 16 vCPUs (AMD EPYC)."]}